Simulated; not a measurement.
{"material": "LaNi₃ on 6H-SiC(000-1)", "family": "contacts to silicon carbide", "design": {"semiconductor": "6H-SiC", "face": "(000-1)", "contact": "LaNi3"}, "name": "LaNi₃ on 6H-SiC(000-1)", "semiconductor": "6H-SiC", "semiconductor_face": "(000-1)", "contact": "LaNi3", "contact_structure": "relaxed from COD 1539220", "contact_space_group": "R-3m", "spin": "none, so any magnetic order is left out", "terminating_element": null, "segregated_element": null, "method": "Periodic cells of alternating semiconductor and contact, each with two interfaces and its own orientation of the contact, which takes the strain. The learned potential PET-MAD chose each cell's endings and arrangement. Our DFT code then relaxed all but the semiconductor's middle in r²SCAN (PAW, 480 eV). A barrier joins r²SCAN's Fermi level to the bulk's HSE06 band edges through the electrostatic potential in that middle, with spin–orbit coupling in the valence edge. It is the named face's, and the interface energy is the mean of that face's and the opposite one's. The interface energy is against the bulk semiconductor and the strained contact, whose strain energy is the learned potential's, at the chemical potentials given, which are in the middle of any range that is left free, and against the pure element for any added atoms. That with no reservoir has each cell at the potentials that favour it least, of those that the two crystals allow. A relaxation has settled once its forces are under 0.12 eV/Å and the next step promises under 0.03 eV, or once they are under 0.35 eV/Å and two steps have gained under 0.03 eV.", "check_against_measurements": {"summary": "This method failed its comparison with measurements on such contacts. Against 8 published barriers of cleanly laid or reacted contacts on bare 6H-SiC, it was 0.39 eV off (root mean square), and 0.18 eV too high on average. Seven more, on oxygen-covered 3C-SiC, were 0.71 eV too low. Over all 15, the difference between two contacts was 0.51 eV off, which is worse than the 0.41 eV of predicting none, and had the right sign in only 12 of 23 pairs that differ by 0.2 eV or more. Most compounds, and interface energies, are unchecked. The calculated gaps are 0.11 to 0.14 eV under the measured ones in Hara's thesis (Kyoto University). So these values are this method's, and aren't known to be a real contact's.", "properties": {}}, "notes": ["on this polar face the barrier is rough, as the potential's slope in the semiconductor's middle is followed in a straight line to the face", "every interface is clean and at 0 K; the search lets the outer 3 to 4 Å of each crystal mix, which for a reactive metal can take up most or all of the contact, as that may be only 11 Å thick", "the search is short and can miss the lowest arrangement, and the barriers have no image lowering or band bending", "the k-mesh is shifted to leave out the zone's centre, so states at a band's very edge aren't sampled; a negative barrier means that the Fermi level lies in the band, and its size is rough", "VASP supplied the band edges' small steps from the k-mesh to the true extrema, and the spin–orbit shift", "the search could add or remove outer atoms, so the element that meets the contact needn't be the one that usually ends this face"], "electron_barrier_eV": 1.55, "hole_barrier_eV": 1.36, "hse06_band_gap_eV": 2.91, "interface_energy_J_per_m2": 0.79, "interface_energy_with_no_reservoir_J_per_m2": 1.15, "values_are": "means over the cells", "cells_without_a_result": 0, "barrier_standard_error_eV": 0.34, "barrier_standard_error_is": "from these cells' scatter", "chemical_potentials_against_the_elements_eV": {"Si": -0.36, "C": -0.36, "La": -0.52, "Ni": -0.17}, "cells": [{"contact_face": "(0001)", "contact_strains_percent": [6.3, 6.3], "area_angstrom2": 24.6, "formula": "C27La7Ni20Si29", "electron_barrier_eV": 1.67, "hole_barrier_eV": 1.23, "interface_energy_J_per_m2": 0.69, "rough_electron_barrier_at_the_opposite_face_eV": 0.59, "k_mesh": [6, 6, 1], "largest_force_eV_per_angstrom": 0.112, "relaxation_settled": true, "thickest_mixed_layer_angstrom": 0.0, "contact_atoms": 27, "contact_atoms_over_3.6_angstrom_from_the_semiconductors": 20, "structure_from_the_learned_potential": {"lattice_angstrom": [[4.615, 2.664, 0.0], [-4.615, 2.664, 0.0], [-0.06, 0.131, 41.687]], "species": ["La", "Ni", "La", "Ni", "Ni", "Si", "Si", "Si", "C", "C", "C", "Si", "Si", "Si", "C", "C", "C", "Si", "Si", "Si", "C", "C", "C", "Si", "Si", "Si", "C", "C", "C", "Si", "Si", "Si", "C", "C", "C", "Si", "Si", "Si", "C", "C", "C", "Si", "Si", "Si", "C", "C", "C", "Si", "Si", "Si", "C", "C", "C", "Si", "Si", "Si", "C", "C", "C", "Si", "Si", "La", "Ni", "Ni", "Ni", "Ni", "La", "Ni", "Ni", "Ni", "Ni", "La", "Ni", "La", "Ni", "Ni", "Ni", "Ni", "La", "Ni", "Ni", "Ni", "Ni"], "cartesian_positions_angstrom": [[3.12, 3.453, -14.689], [-3.018, 3.425, -14.201], [0.017, 3.52, -13.048], [-1.543, 0.901, -11.892], [-3.073, 3.551, -11.886], [3.055, 1.802, -10.387], [-3.047, 1.786, -10.38], [-0.01, 1.746, -10.38], [-0.001, 3.555, -9.851], [-3.077, 3.556, -9.734], [3.075, 3.554, -9.7], [0.0, 3.554, -7.894], [-3.077, 3.554, -7.855], [3.077, 3.555, -7.84], [0.003, 5.322, -7.257], [1.53, 2.667, -7.256], [-1.533, 2.674, -7.256], [-1.534, 2.669, -5.35], [0.002, -0.004, -5.35], [1.535, 2.666, -5.35], [1.539, 0.888, -4.727], [-1.537, 0.888, -4.73], [0.001, 3.553, -4.722], [1.538, 0.888, -2.831], [-1.538, 0.888, -2.831], [0.0, 3.553, -2.831], [0.0, 1.776, -2.204], [1.538, 4.441, -2.204], [-1.538, 4.441, -2.204], [0.0, 1.776, -0.317], [1.538, 4.441, -0.317], [-1.538, 4.441, -0.317], [-1.538, 2.664, 0.307], [0.0, 0.0, 0.307], [1.538, 2.664, 0.307], [-1.538, 2.664, 2.2], [0.0, 0.0, 2.2], [1.538, 2.664, 2.2], [0.0, 1.776, 2.831], [1.538, 4.441, 2.831], [-1.538, 4.441, 2.831], [0.002, 1.773, 4.721], [1.538, 4.443, 4.721], [-1.54, 4.438, 4.721], [1.538, 0.887, 5.362], [-1.539, 0.886, 5.341], [0.0, 3.55, 5.341], [-1.538, 0.886, 7.225], [-0.0, 3.549, 7.225], [1.537, 0.886, 7.262], [-1.522, 2.652, 7.861], [4.596, 2.65, 7.86], [1.539, 2.682, 7.861], [0.01, 0.001, 9.752], [-1.548, 2.666, 9.753], [1.54, 2.649, 9.753], [1.538, 0.884, 10.251], [-1.537, 0.884, 10.432], [0.0, 3.548, 10.431], [-1.535, 0.881, 12.341], [0.004, 3.547, 12.338], [-3.071, 3.544, 12.69], [-0.766, 2.214, 13.967], [-0.764, 4.877, 13.969], [1.54, 3.542, 13.968], [0.006, 3.546, 15.92], [-3.075, 3.545, 15.998], [-1.535, 0.882, 15.946], [-0.756, 2.228, 17.826], [-0.758, 4.863, 17.826], [1.524, 3.542, 17.828], [-3.072, 3.542, 19.264], [0.004, 3.545, 19.846], [-1.534, 0.878, 20.449], [0.767, 4.866, 21.864], [0.764, 2.229, 21.86], [-1.522, 3.545, 21.865], [-3.076, 3.556, 23.74], [-1.537, 0.882, 23.737], [0.007, 3.541, 23.76], [-3.862, 2.193, 25.637], [0.756, 2.245, 25.647], [-1.508, 3.552, 25.638]]}, "structure_relaxed_in_r2scan": {"lattice_angstrom": [[4.615, 2.664, 0.0], [-4.615, 2.664, 0.0], [-0.049, 0.095, 41.745]], "species": ["La", "Ni", "La", "Ni", "Ni", "Si", "Si", "Si", "C", "C", "C", "Si", "Si", "Si", "C", "C", "C", "Si", "Si", "Si", "C", "C", "C", "Si", "Si", "Si", "C", "C", "C", "Si", "Si", "Si", "C", "C", "C", "Si", "Si", "Si", "C", "C", "C", "Si", "Si", "Si", "C", "C", "C", "Si", "Si", "Si", "C", "C", "C", "Si", "Si", "Si", "C", "C", "C", "Si", "Si", "La", "Ni", "Ni", "Ni", "Ni", "La", "Ni", "Ni", "Ni", "Ni", "La", "Ni", "La", "Ni", "Ni", "Ni", "Ni", "La", "Ni", "Ni", "Ni", "Ni"], "cartesian_positions_angstrom": [[3.11, 3.489, -14.721], [-3.031, 3.462, -14.205], [0.014, 3.523, -13.097], [-1.538, 0.884, -11.904], [-3.071, 3.542, -11.884], [3.065, 1.794, -10.393], [-3.05, 1.774, -10.388], [-0.01, 1.749, -10.391], [0.001, 3.549, -9.825], [-3.075, 3.549, -9.731], [3.078, 3.549, -9.697], [0.001, 3.55, -7.894], [-3.075, 3.55, -7.863], [3.078, 3.55, -7.845], [0.004, 5.32, -7.247], [1.532, 2.663, -7.248], [-1.533, 2.668, -7.248], [-1.535, 2.667, -5.352], [0.003, -0.005, -5.351], [1.534, 2.664, -5.351], [1.539, 0.887, -4.723], [-1.538, 0.887, -4.726], [0.001, 3.552, -4.718], [1.538, 0.888, -2.831], [-1.538, 0.888, -2.831], [0.0, 3.553, -2.831], [0.0, 1.776, -2.204], [1.538, 4.441, -2.204], [-1.538, 4.441, -2.204], [0.0, 1.776, -0.317], [1.538, 4.441, -0.317], [-1.538, 4.441, -0.317], [-1.538, 2.664, 0.307], [0.0, 0.0, 0.307], [1.538, 2.664, 0.307], [-1.538, 2.664, 2.2], [0.0, 0.0, 2.2], [1.538, 2.664, 2.2], [0.0, 1.776, 2.831], [1.538, 4.441, 2.831], [-1.538, 4.441, 2.831], [0.002, 1.774, 4.723], [1.538, 4.441, 4.723], [-1.54, 4.439, 4.723], [1.538, 0.887, 5.351], [-1.538, 0.887, 5.338], [0.0, 3.551, 5.338], [-1.538, 0.886, 7.229], [0.0, 3.55, 7.23], [1.539, 0.886, 7.252], [-1.526, 2.654, 7.852], [4.603, 2.655, 7.852], [1.539, 2.676, 7.852], [0.016, 0.005, 9.754], [-1.552, 2.669, 9.754], [1.539, 2.644, 9.754], [1.539, 0.884, 10.288], [-1.538, 0.884, 10.411], [0.001, 3.549, 10.407], [-1.529, 0.883, 12.314], [-0.004, 3.548, 12.307], [-3.073, 3.548, 12.738], [-0.766, 2.218, 13.954], [-0.764, 4.878, 13.954], [1.538, 3.546, 13.948], [-0.005, 3.546, 15.908], [-3.074, 3.547, 16.007], [-1.533, 0.883, 15.958], [-0.743, 2.245, 17.844], [-0.744, 4.848, 17.844], [1.502, 3.546, 17.842], [-3.071, 3.545, 19.301], [0.002, 3.546, 19.88], [-1.534, 0.881, 20.404], [0.765, 4.864, 21.892], [0.762, 2.23, 21.891], [-1.515, 3.547, 21.892], [-3.078, 3.553, 23.768], [-1.535, 0.881, 23.712], [0.008, 3.544, 23.793], [-3.866, 2.209, 25.67], [0.758, 2.238, 25.674], [-1.52, 3.559, 25.666]]}}, {"contact_face": "(01-12)", "contact_strains_percent": [6.3, 5.1], "area_angstrom2": 49.2, "formula": "C48La11Ni33Si53", "electron_barrier_eV": 2.06, "hole_barrier_eV": 0.85, "interface_energy_J_per_m2": 1.0, "rough_electron_barrier_at_the_opposite_face_eV": 0.89, "k_mesh": [6, 4, 1], "largest_force_eV_per_angstrom": 0.037, "relaxation_settled": true, "thickest_mixed_layer_angstrom": 1.1, "contact_atoms": 44, "contact_atoms_over_3.6_angstrom_from_the_semiconductors": 26, "structure_from_the_learned_potential": {"lattice_angstrom": [[4.615, 2.664, 0.0], [-4.615, 7.993, 0.0], [1.024, 3.103, 35.914]], "species": ["Ni", "Ni", "Ni", "Ni", "Ni", "La", "Ni", "La", "Si", "Ni", "Ni", "Si", "Si", "Si", "Si", "Si", "Si", "C", "C", "C", "C", "C", "C", "Si", "Si", "Si", "Si", "Si", "Si", "C", "C", "C", "C", "C", "C", "Si", "Si", "Si", "Si", "Si", "Si", "C", "C", "C", "C", "C", "C", "Si", "Si", "Si", "Si", "Si", "Si", "C", "C", "C", "C", "C", "C", "Si", "Si", "Si", "Si", "Si", "Si", "C", "C", "C", "C", "C", "C", "Si", "Si", "Si", "Si", "Si", "Si", "C", "C", "C", "C", "C", "C", "Si", "Si", "Si", "Si", "Si", "Si", "C", "C", "C", "C", "C", "C", "Si", "Si", "Si", "Si", "Si", "Si", "C", "C", "C", "C", "C", "C", "Si", "Si", "Si", "Si", "Ni", "La", "Ni", "Ni", "Ni", "Ni", "La", "La", "Ni", "Ni", "Ni", "Ni", "Ni", "Ni", "Ni", "La", "Ni", "Ni", "La", "Ni", "La", "Ni", "Ni", "Ni", "Ni", "Ni", "Ni", "La", "Ni", "Ni", "La", "Ni", "La", "Ni"], "cartesian_positions_angstrom": [[-4.56, 8.228, -14.984], [-2.338, 9.658, -14.973], [-0.927, 6.047, -14.062], [-2.48, 7.76, -13.537], [-2.133, 4.227, -13.076], [2.849, 3.702, -13.044], [0.837, 1.548, -12.766], [0.145, 8.757, -12.952], [0.683, 5.744, -12.633], [-0.001, 3.748, -11.903], [-1.47, 6.202, -11.777], [0.07, 1.782, -10.509], [3.049, 1.777, -10.482], [-3.024, 7.153, -10.39], [1.479, 4.463, -10.313], [-1.593, 4.396, -10.369], [0.018, 7.067, -10.309], [3.083, 3.58, -9.87], [0.02, 8.892, -9.845], [-3.058, 8.893, -9.752], [-0.027, 3.53, -9.718], [-1.539, 6.197, -9.705], [1.528, 6.207, -9.686], [3.082, 3.561, -7.918], [-0.002, 8.886, -7.901], [1.545, 0.893, -7.877], [-0.004, 3.549, -7.85], [-1.543, 6.212, -7.838], [1.535, 6.214, -7.811], [-0.003, 0.001, -7.284], [1.552, 2.668, -7.273], [-1.532, 7.997, -7.259], [-1.535, 2.656, -7.243], [1.526, 8.002, -7.24], [-0.009, 5.325, -7.23], [-3.078, 5.333, -5.34], [-1.53, 8.002, -5.351], [-1.54, 2.656, -5.343], [-0.003, 5.321, -5.338], [-0.002, 0.006, -5.366], [1.542, 2.67, -5.364], [0.005, 8.892, -4.726], [1.539, 0.891, -4.736], [1.535, 6.216, -4.722], [-1.537, 6.223, -4.722], [3.077, 3.547, -4.723], [-0.001, 3.545, -4.721], [0.0, 8.882, -2.831], [1.538, 0.888, -2.831], [1.538, 6.217, -2.831], [-1.538, 6.217, -2.831], [3.077, 3.553, -2.831], [0.0, 3.553, -2.831], [-1.538, 9.77, -2.204], [0.0, 1.776, -2.204], [0.0, 7.105, -2.204], [-3.077, 7.105, -2.204], [1.538, 4.441, -2.204], [-1.538, 4.441, -2.204], [-1.538, 9.77, -0.317], [0.0, 1.776, -0.317], [0.0, 7.105, -0.317], [-3.077, 7.105, -0.317], [1.538, 4.441, -0.317], [-1.538, 4.441, -0.317], [-3.077, 5.329, 0.307], [-1.538, 7.993, 0.307], [-1.538, 2.664, 0.307], [0.0, 5.329, 0.307], [0.0, 0.0, 0.307], [1.538, 2.664, 0.307], [-3.077, 5.329, 2.2], [-1.538, 7.993, 2.2], [-1.538, 2.664, 2.2], [0.0, 5.329, 2.2], [0.0, 0.0, 2.2], [1.538, 2.664, 2.2], [-1.538, 9.77, 2.831], [0.0, 1.776, 2.831], [0.0, 7.105, 2.831], [-3.077, 7.105, 2.831], [1.538, 4.441, 2.831], [-1.538, 4.441, 2.831], [-1.54, 9.77, 4.725], [0.008, 1.777, 4.731], [-0.013, 7.1, 4.721], [-3.08, 7.104, 4.731], [1.537, 4.439, 4.724], [-1.536, 4.441, 4.725], [-0.006, 8.872, 5.341], [1.548, 0.885, 5.366], [1.533, 6.222, 5.326], [-1.545, 6.212, 5.369], [3.078, 3.556, 5.34], [-0.002, 3.552, 5.351], [1.514, 6.193, 7.214], [-0.004, 8.918, 7.231], [3.098, 3.541, 7.238], [-0.008, 3.574, 7.26], [-1.511, 6.193, 7.28], [1.515, 0.875, 7.278], [-0.005, 0.0, 7.824], [1.526, 7.983, 7.821], [3.064, 5.33, 7.85], [-1.529, 7.987, 7.863], [1.538, 2.671, 7.865], [0.017, 5.323, 7.881], [1.329, 7.867, 9.671], [2.718, 5.328, 9.715], [-1.309, 7.881, 9.73], [1.49, 3.004, 9.726], [0.4, 5.094, 9.823], [-0.016, 0.075, 10.395], [-1.86, 4.375, 11.151], [2.261, 1.366, 11.171], [-0.121, 2.788, 11.206], [-2.509, 6.745, 11.271], [0.118, 6.872, 12.285], [2.136, 4.025, 12.751], [-0.802, 3.839, 13.172], [-2.004, 8.314, 13.304], [0.311, 9.714, 13.259], [-2.244, 5.742, 13.474], [-0.036, 5.318, 14.776], [2.084, 6.394, 14.759], [0.032, 7.871, 14.826], [0.414, 1.573, 14.466], [-1.327, 9.891, 15.115], [2.026, 4.085, 15.734], [-2.491, 6.912, 16.02], [0.688, 6.546, 16.732], [-0.864, 3.874, 16.841], [-0.41, 8.696, 17.127], [4.009, 3.216, 17.044], [1.746, 1.85, 17.04], [1.504, 7.912, 18.565], [-0.933, 6.518, 18.55], [-3.488, 7.661, 18.473], [1.876, 4.504, 18.584], [0.157, 2.077, 18.926], [-1.054, 4.285, 19.747], [-1.558, 9.265, 19.615], [-2.438, 6.544, 20.611], [0.754, 6.618, 20.896], [-4.314, 8.385, 20.548]]}, "structure_relaxed_in_r2scan": {"lattice_angstrom": [[4.615, 2.664, 0.0], [-4.615, 7.993, 0.0], [1.138, 3.108, 35.952]], "species": ["Ni", "Ni", "Ni", "Ni", "Ni", "La", "Ni", "La", "Si", "Ni", "Ni", "Si", "Si", "Si", "Si", "Si", "Si", "C", "C", "C", "C", "C", "C", "Si", "Si", "Si", "Si", "Si", "Si", "C", "C", "C", "C", "C", "C", "Si", "Si", "Si", "Si", "Si", "Si", "C", "C", "C", "C", "C", "C", "Si", "Si", "Si", "Si", "Si", "Si", "C", "C", "C", "C", "C", "C", "Si", "Si", "Si", "Si", "Si", "Si", "C", "C", "C", "C", "C", "C", "Si", "Si", "Si", "Si", "Si", "Si", "C", "C", "C", "C", "C", "C", "Si", "Si", "Si", "Si", "Si", "Si", "C", "C", "C", "C", "C", "C", "Si", "Si", "Si", "Si", "Si", "Si", "C", "C", "C", "C", "C", "C", "Si", "Si", "Si", "Si", "Ni", "La", "Ni", "Ni", "Ni", "Ni", "La", "La", "Ni", "Ni", "Ni", "Ni", "Ni", "Ni", "Ni", "La", "Ni", "Ni", "La", "Ni", "La", "Ni", "Ni", "Ni", "Ni", "Ni", "Ni", "La", "Ni", "Ni", "La", "Ni", "La", "Ni"], "cartesian_positions_angstrom": [[-4.657, 8.232, -15.026], [-2.494, 9.65, -15.035], [-1.137, 6.066, -14.062], [-2.558, 7.86, -13.471], [-2.127, 4.175, -12.837], [2.755, 3.499, -13.03], [0.598, 1.547, -12.84], [0.182, 8.71, -12.953], [0.642, 5.676, -12.848], [0.063, 3.747, -11.868], [-1.452, 6.269, -11.767], [0.07, 1.764, -10.509], [3.08, 1.763, -10.5], [-3.016, 7.159, -10.381], [1.514, 4.463, -10.3], [-1.591, 4.402, -10.389], [0.034, 7.074, -10.294], [3.098, 3.569, -9.852], [0.041, 8.891, -9.828], [-3.046, 8.898, -9.755], [-0.018, 3.529, -9.739], [-1.528, 6.195, -9.704], [1.54, 6.206, -9.683], [3.09, 3.56, -7.916], [0.017, 8.889, -7.896], [1.553, 0.899, -7.883], [-0.001, 3.549, -7.86], [-1.529, 6.214, -7.838], [1.547, 6.216, -7.812], [0.008, 0.006, -7.277], [1.553, 2.674, -7.268], [-1.522, 8.001, -7.261], [-1.527, 2.656, -7.237], [1.542, 8.001, -7.235], [0.004, 5.323, -7.227], [-3.076, 5.335, -5.341], [-1.53, 8.0, -5.356], [-1.53, 2.659, -5.344], [0.002, 5.326, -5.337], [0.002, 0.002, -5.365], [1.548, 2.668, -5.361], [0.002, 8.887, -4.724], [1.541, 0.89, -4.734], [1.543, 6.218, -4.722], [-1.536, 6.222, -4.722], [3.082, 3.55, -4.724], [0.007, 3.55, -4.721], [0.0, 8.882, -2.831], [1.538, 0.888, -2.831], [1.538, 6.217, -2.831], [-1.538, 6.217, -2.831], [3.077, 3.553, -2.831], [0.0, 3.553, -2.831], [-1.538, 9.77, -2.204], [0.0, 1.776, -2.204], [0.0, 7.105, -2.204], [-3.077, 7.105, -2.204], [1.538, 4.441, -2.204], [-1.538, 4.441, -2.204], [-1.538, 9.77, -0.317], [0.0, 1.776, -0.317], [0.0, 7.105, -0.317], [-3.077, 7.105, -0.317], [1.538, 4.441, -0.317], [-1.538, 4.441, -0.317], [-3.077, 5.329, 0.307], [-1.538, 7.993, 0.307], [-1.538, 2.664, 0.307], [0.0, 5.329, 0.307], [0.0, 0.0, 0.307], [1.538, 2.664, 0.307], [-3.077, 5.329, 2.2], [-1.538, 7.993, 2.2], [-1.538, 2.664, 2.2], [0.0, 5.329, 2.2], [0.0, 0.0, 2.2], [1.538, 2.664, 2.2], [-1.538, 9.77, 2.831], [0.0, 1.776, 2.831], [0.0, 7.105, 2.831], [-3.077, 7.105, 2.831], [1.538, 4.441, 2.831], [-1.538, 4.441, 2.831], [-1.54, 9.77, 4.722], [0.004, 1.771, 4.73], [-0.004, 7.103, 4.718], [-3.076, 7.107, 4.731], [1.536, 4.436, 4.719], [-1.536, 4.439, 4.721], [-0.003, 8.875, 5.332], [1.549, 0.891, 5.364], [1.538, 6.216, 5.322], [-1.537, 6.212, 5.356], [3.071, 3.554, 5.34], [-0.003, 3.548, 5.35], [1.519, 6.199, 7.201], [-0.005, 8.915, 7.22], [3.102, 3.539, 7.235], [-0.006, 3.569, 7.256], [-1.515, 6.194, 7.261], [1.516, 0.871, 7.28], [-0.004, -0.006, 7.835], [1.528, 7.985, 7.819], [3.062, 5.335, 7.842], [-1.526, 7.978, 7.87], [1.537, 2.67, 7.863], [0.02, 5.326, 7.858], [1.317, 7.843, 9.648], [2.729, 5.291, 9.699], [-1.312, 7.853, 9.724], [1.499, 3.018, 9.709], [0.371, 5.143, 9.816], [-0.021, 0.039, 10.403], [-1.826, 4.394, 11.084], [2.21, 1.35, 11.179], [-0.102, 2.812, 11.218], [-2.494, 6.746, 11.308], [0.17, 6.926, 12.288], [2.174, 4.017, 12.73], [-0.833, 3.862, 13.16], [-2.021, 8.342, 13.316], [0.35, 9.72, 13.314], [-2.172, 5.806, 13.542], [0.0, 5.279, 14.782], [2.072, 6.402, 14.757], [-0.016, 7.827, 14.83], [0.42, 1.655, 14.541], [-1.317, 9.91, 15.121], [2.047, 4.083, 15.737], [-2.561, 6.934, 16.029], [0.666, 6.547, 16.747], [-0.904, 3.936, 16.888], [-0.45, 8.686, 17.168], [4.024, 3.193, 17.086], [1.781, 1.853, 17.084], [1.446, 7.924, 18.589], [-0.982, 6.549, 18.564], [-3.448, 7.703, 18.55], [1.876, 4.479, 18.567], [0.162, 2.067, 18.938], [-1.092, 4.288, 19.745], [-1.501, 9.305, 19.623], [-2.486, 6.46, 20.636], [0.644, 6.566, 20.951], [-4.268, 8.464, 20.656]]}}, {"contact_face": "(0001)", "contact_strains_percent": [-6.2, -6.2], "area_angstrom2": 57.4, "formula": "C63La21Ni67Si71", "electron_barrier_eV": 0.92, "hole_barrier_eV": 1.99, "interface_energy_J_per_m2": 0.69, "rough_electron_barrier_at_the_opposite_face_eV": 1.18, "k_mesh": [4, 4, 1], "largest_force_eV_per_angstrom": 0.093, "relaxation_settled": true, "thickest_mixed_layer_angstrom": 0.6, "contact_atoms": 88, "contact_atoms_over_3.6_angstrom_from_the_semiconductors": 64, "structure_from_the_learned_potential": {"lattice_angstrom": [[6.153, 5.329, 0.0], [-7.692, 2.664, 0.0], [-5.009, -1.618, 46.876]], "species": ["Ni", "Ni", "Ni", "Ni", "Ni", "Ni", "Ni", "Ni", "Ni", "La", "La", "La", "Ni", "Si", "Ni", "Ni", "Ni", "Si", "Si", "Si", "Si", "Si", "Si", "Si", "C", "C", "C", "C", "C", "C", "C", "Si", "Si", "Si", "Si", "Si", "Si", "Si", "C", "C", "C", "C", "C", "C", "C", "Si", "Si", "Si", "Si", "Si", "Si", "Si", "C", "C", "C", "C", "C", "C", "C", "Si", "Si", "Si", "Si", "Si", "Si", "Si", "C", "C", "C", "C", "C", "C", "C", "Si", "Si", "Si", "Si", "Si", "Si", "Si", "C", "C", "C", "C", "C", "C", "C", "Si", "Si", "Si", "Si", "Si", "Si", "Si", "C", "C", "C", "C", "C", "C", "C", "Si", "Si", "Si", "Si", "Si", "Si", "Si", "C", "C", "C", "C", "C", "C", "C", "Si", "Si", "Si", "Si", "Si", "Si", "Si", "C", "C", "C", "C", "C", "C", "C", "Si", "Si", "Si", "Si", "Si", "Si", "Si", "C", "C", "C", "C", "C", "C", "C", "Si", "Si", "Si", "Si", "Si", "Si", "Si", "Ni", "Ni", "Ni", "Ni", "Ni", "Ni", "Ni", "Ni", "Ni", "Ni", "Ni", "Ni", "Ni", "Ni", "Ni", "La", "La", "La", "Ni", "Ni", "Ni", "Ni", "Ni", "Ni", "Ni", "Ni", "Ni", "La", "La", "La", "Ni", "Ni", "Ni", "La", "La", "La", "Ni", "Ni", "Ni", "Ni", "Ni", "Ni", "Ni", "Ni", "Ni", "Ni", "Ni", "Ni", "La", "La", "La", "Ni", "Ni", "Ni", "Ni", "Ni", "Ni", "Ni", "Ni", "Ni", "Ni", "Ni", "Ni", "La", "La", "La", "Ni", "Ni", "Ni", "La", "La", "La"], "cartesian_positions_angstrom": [[1.216, 4.721, -15.638], [-1.236, 4.233, -15.641], [-0.398, 6.557, -15.61], [-5.782, 3.318, -14.674], [2.649, 3.006, -14.678], [-3.405, 3.888, -14.584], [-0.404, 0.315, -14.329], [-1.912, 2.166, -14.135], [3.442, 5.124, -14.159], [0.255, 3.344, -13.067], [-2.136, 5.902, -13.1], [1.631, 6.557, -12.983], [-4.843, 4.316, -12.715], [-6.778, 3.204, -12.495], [-2.71, 3.271, -12.014], [-1.438, 0.842, -11.949], [3.057, 3.985, -11.986], [-4.635, 4.422, -10.499], [-0.062, 7.16, -10.387], [-1.519, 4.402, -10.404], [-3.024, 1.781, -10.345], [4.58, 4.458, -10.348], [1.541, 4.473, -10.39], [0.019, 1.732, -10.326], [1.521, 6.264, -9.829], [-1.56, 6.207, -9.815], [0.025, 3.536, -9.795], [3.059, 3.534, -9.767], [-6.142, 3.557, -9.693], [-3.085, 3.567, -9.768], [-1.529, 0.882, -9.697], [-1.547, 6.215, -7.885], [1.534, 6.235, -7.89], [0.01, 3.548, -7.874], [3.07, 3.55, -7.876], [-6.144, 3.553, -7.832], [-3.075, 3.558, -7.874], [-1.533, 0.886, -7.825], [-0.0, 5.333, -7.283], [1.54, 2.668, -7.241], [3.065, 5.33, -7.266], [-1.535, 7.983, -7.241], [-3.079, 5.333, -7.261], [-4.604, 2.665, -7.243], [-1.534, 2.673, -7.255], [-4.609, 2.664, -5.345], [-3.076, 5.33, -5.353], [-1.537, 2.67, -5.348], [0.001, 5.331, -5.361], [0.002, -0.006, -5.342], [1.54, 2.668, -5.344], [3.071, 5.329, -5.354], [-6.151, 3.552, -4.724], [3.08, 3.555, -4.725], [-3.075, 3.555, -4.723], [-1.537, 6.213, -4.726], [-1.54, 0.888, -4.729], [0.001, 3.556, -4.726], [1.536, 6.217, -4.726], [-6.153, 3.553, -2.831], [3.077, 3.553, -2.831], [-3.077, 3.553, -2.831], [-1.538, 6.217, -2.831], [-1.538, 0.888, -2.831], [0.0, 3.553, -2.831], [1.538, 6.217, -2.831], [0.0, 1.776, -2.204], [1.538, 4.441, -2.204], [-4.615, 4.441, -2.204], [4.615, 4.441, -2.204], [-3.077, 1.776, -2.204], [-1.538, 4.441, -2.204], [0.0, 7.105, -2.204], [0.0, 1.776, -0.317], [1.538, 4.441, -0.317], [-4.615, 4.441, -0.317], [4.615, 4.441, -0.317], [-3.077, 1.776, -0.317], [-1.538, 4.441, -0.317], [0.0, 7.105, -0.317], [-4.615, 2.664, 0.307], [-3.077, 5.329, 0.307], [-1.538, 2.664, 0.307], [0.0, 5.329, 0.307], [0.0, 0.0, 0.307], [1.538, 2.664, 0.307], [3.077, 5.329, 0.307], [-4.615, 2.664, 2.2], [-3.077, 5.329, 2.2], [-1.538, 2.664, 2.2], [0.0, 5.329, 2.2], [0.0, 0.0, 2.2], [1.538, 2.664, 2.2], [3.077, 5.329, 2.2], [0.0, 1.776, 2.831], [1.538, 4.441, 2.831], [-4.615, 4.441, 2.831], [4.615, 4.441, 2.831], [-3.077, 1.776, 2.831], [-1.538, 4.441, 2.831], [0.0, 7.105, 2.831], [0.0, 1.774, 4.714], [1.538, 4.437, 4.716], [-4.614, 4.436, 4.717], [4.611, 4.44, 4.717], [-3.075, 1.775, 4.716], [-1.537, 4.441, 4.717], [-0.002, 7.104, 4.716], [-6.155, 3.551, 5.348], [3.074, 3.544, 5.35], [-3.071, 3.551, 5.35], [-1.543, 6.22, 5.35], [-1.536, 0.888, 5.348], [0.0, 3.548, 5.347], [1.538, 6.215, 5.342], [1.538, 6.214, 7.221], [-0.003, 3.544, 7.23], [-1.532, 0.886, 7.231], [-6.157, 3.555, 7.231], [-1.546, 6.225, 7.233], [-3.064, 3.551, 7.233], [3.071, 3.538, 7.233], [-4.609, 2.672, 7.839], [3.084, 5.315, 7.84], [-0.013, 5.325, 7.84], [-3.077, 5.326, 7.875], [-1.528, 2.653, 7.886], [0.002, 0.009, 7.886], [1.526, 2.657, 7.886], [-4.598, 2.682, 9.71], [3.087, 5.299, 9.71], [-0.027, 5.329, 9.711], [-3.076, 5.324, 9.764], [-1.511, 2.643, 9.788], [1.512, 2.646, 9.789], [0.002, 0.028, 9.789], [1.538, 6.213, 10.233], [3.051, 3.524, 10.375], [-3.042, 3.537, 10.375], [-1.547, 6.248, 10.375], [-1.579, 0.858, 10.447], [-6.11, 3.526, 10.447], [-0.002, 3.596, 10.446], [1.536, 6.215, 12.033], [2.842, 3.403, 12.23], [-2.83, 3.425, 12.23], [-1.554, 6.492, 12.231], [-1.847, 0.713, 12.389], [0.005, 3.9, 12.389], [-5.85, 3.369, 12.39], [-4.161, 4.467, 13.585], [4.41, 4.031, 13.587], [-1.789, 4.817, 13.588], [-3.586, 1.904, 13.614], [1.901, 4.812, 13.616], [0.14, 6.598, 13.617], [1.194, 2.484, 13.624], [-1.215, 2.452, 13.623], [0.017, 0.382, 13.626], [-1.222, 6.972, 15.717], [2.268, 3.445, 15.714], [-2.579, 2.902, 15.715], [1.533, 6.219, 15.722], [-0.003, 1.774, 15.724], [-3.076, 5.33, 15.733], [4.042, 5.506, 15.852], [-5.251, 3.415, 15.849], [-0.329, 4.4, 15.85], [-3.602, 1.799, 17.842], [-2.068, 6.207, 17.863], [1.047, 2.644, 17.837], [1.82, 4.883, 17.844], [-2.821, 4.014, 17.863], [0.227, 0.434, 17.841], [0.24, 6.638, 17.844], [3.348, 3.098, 17.864], [-1.278, 2.246, 17.842], [-5.131, 3.549, 19.346], [4.102, 5.33, 19.357], [-0.508, 4.436, 19.347], [1.535, 6.216, 20.116], [-3.078, 5.324, 20.162], [0.0, 1.775, 20.119], [2.047, 3.547, 20.998], [-2.564, 2.67, 20.996], [-1.02, 7.098, 20.995], [2.806, 5.78, 22.414], [-1.796, 4.882, 22.456], [1.282, 1.338, 22.447], [0.51, 5.333, 22.458], [-4.102, 4.436, 22.454], [-1.016, 0.899, 22.416], [-4.879, 2.222, 22.454], [4.36, 3.988, 22.432], [-0.251, 3.111, 22.462], [-5.137, 3.555, 24.54], [4.096, 5.352, 24.412], [-0.509, 4.446, 24.538], [2.061, 3.562, 24.58], [-2.561, 2.662, 24.576], [-1.032, 7.112, 24.574], [1.491, 6.252, 24.526], [-3.073, 5.261, 24.515], [0.061, 1.805, 24.526], [-4.083, 4.418, 26.666], [-1.038, 0.915, 26.458], [0.519, 5.342, 26.658], [-4.912, 2.218, 26.69], [4.379, 4.001, 26.431], [-0.238, 3.109, 26.658], [1.293, 1.369, 26.708], [2.811, 5.761, 26.467], [-1.806, 4.88, 26.646], [2.45, 3.617, 28.279], [-2.693, 2.371, 28.253], [-1.286, 7.353, 28.244], [-5.156, 3.557, 29.118], [4.144, 5.318, 30.252], [-0.512, 4.452, 28.605], [1.277, 5.838, 30.42], [-2.502, 5.298, 30.525], [-0.211, 2.212, 30.382]]}, "structure_relaxed_in_r2scan": {"lattice_angstrom": [[6.153, 5.329, 0.0], [-7.692, 2.664, 0.0], [-5.093, -1.521, 47.089]], "species": ["Ni", "Ni", "Ni", "Ni", "Ni", "Ni", "Ni", "Ni", "Ni", "La", "La", "La", "Ni", "Si", "Ni", "Ni", "Ni", "Si", "Si", "Si", "Si", "Si", "Si", "Si", "C", "C", "C", "C", "C", "C", "C", "Si", "Si", "Si", "Si", "Si", "Si", "Si", "C", "C", "C", "C", "C", "C", "C", "Si", "Si", "Si", "Si", "Si", "Si", "Si", "C", "C", "C", "C", "C", "C", "C", "Si", "Si", "Si", "Si", "Si", "Si", "Si", "C", "C", "C", "C", "C", "C", "C", "Si", "Si", "Si", "Si", "Si", "Si", "Si", "C", "C", "C", "C", "C", "C", "C", "Si", "Si", "Si", "Si", "Si", "Si", "Si", "C", "C", "C", "C", "C", "C", "C", "Si", "Si", "Si", "Si", "Si", "Si", "Si", "C", "C", "C", "C", "C", "C", "C", "Si", "Si", "Si", "Si", "Si", "Si", "Si", "C", "C", "C", "C", "C", "C", "C", "Si", "Si", "Si", "Si", "Si", "Si", "Si", "C", "C", "C", "C", "C", "C", "C", "Si", "Si", "Si", "Si", "Si", "Si", "Si", "Ni", "Ni", "Ni", "Ni", "Ni", "Ni", "Ni", "Ni", "Ni", "Ni", "Ni", "Ni", "Ni", "Ni", "Ni", "La", "La", "La", "Ni", "Ni", "Ni", "Ni", "Ni", "Ni", "Ni", "Ni", "Ni", "La", "La", "La", "Ni", "Ni", "Ni", "La", "La", "La", "Ni", "Ni", "Ni", "Ni", "Ni", "Ni", "Ni", "Ni", "Ni", "Ni", "Ni", "Ni", "La", "La", "La", "Ni", "Ni", "Ni", "Ni", "Ni", "Ni", "Ni", "Ni", "Ni", "Ni", "Ni", "Ni", "La", "La", "La", "Ni", "Ni", "Ni", "La", "La", "La"], "cartesian_positions_angstrom": [[1.329, 4.626, -15.705], [-1.113, 4.182, -15.708], [-0.283, 6.47, -15.712], [-5.631, 3.188, -14.689], [2.738, 2.909, -14.698], [-3.294, 3.808, -14.684], [-0.243, 0.144, -14.48], [-1.748, 2.063, -14.423], [3.539, 5.052, -14.254], [0.323, 3.244, -13.138], [-2.159, 5.817, -13.15], [1.756, 6.449, -13.008], [-4.75, 4.209, -12.716], [-6.684, 3.083, -12.561], [-2.522, 3.038, -12.305], [-1.247, 0.785, -12.284], [3.081, 3.905, -11.96], [-4.635, 4.427, -10.466], [-0.055, 7.156, -10.403], [-1.58, 4.367, -10.458], [-2.989, 1.862, -10.365], [4.591, 4.538, -10.384], [1.507, 4.474, -10.424], [-0.053, 1.709, -10.349], [1.535, 6.277, -9.862], [-1.572, 6.212, -9.837], [-0.014, 3.531, -9.809], [3.053, 3.566, -9.78], [-6.176, 3.565, -9.713], [-3.114, 3.597, -9.674], [-1.564, 0.908, -9.612], [-1.562, 6.22, -7.91], [1.532, 6.247, -7.914], [-0.008, 3.548, -7.898], [3.064, 3.564, -7.89], [-6.166, 3.56, -7.849], [-3.095, 3.574, -7.833], [-1.551, 0.9, -7.783], [-0.007, 5.339, -7.296], [1.53, 2.676, -7.247], [3.046, 5.336, -7.243], [-1.545, 7.986, -7.226], [-3.09, 5.354, -7.239], [-4.629, 2.67, -7.229], [-1.544, 2.688, -7.217], [-4.623, 2.667, -5.345], [-3.084, 5.343, -5.35], [-1.54, 2.678, -5.339], [-0.006, 5.336, -5.374], [-0.003, -0.004, -5.343], [1.533, 2.672, -5.353], [3.058, 5.333, -5.349], [-6.159, 3.559, -4.715], [3.07, 3.559, -4.714], [-3.083, 3.562, -4.715], [-1.54, 6.216, -4.717], [-1.546, 0.891, -4.718], [-0.001, 3.563, -4.719], [1.527, 6.221, -4.717], [-6.153, 3.553, -2.831], [3.077, 3.553, -2.831], [-3.077, 3.553, -2.831], [-1.538, 6.217, -2.831], [-1.538, 0.888, -2.831], [0.0, 3.553, -2.831], [1.538, 6.217, -2.831], [0.0, 1.776, -2.204], [1.538, 4.441, -2.204], [-4.615, 4.441, -2.204], [4.615, 4.441, -2.204], [-3.077, 1.776, -2.204], [-1.538, 4.441, -2.204], [0.0, 7.105, -2.204], [0.0, 1.776, -0.317], [1.538, 4.441, -0.317], [-4.615, 4.441, -0.317], [4.615, 4.441, -0.317], [-3.077, 1.776, -0.317], [-1.538, 4.441, -0.317], [0.0, 7.105, -0.317], [-4.615, 2.664, 0.307], [-3.077, 5.329, 0.307], [-1.538, 2.664, 0.307], [0.0, 5.329, 0.307], [0.0, 0.0, 0.307], [1.538, 2.664, 0.307], [3.077, 5.329, 0.307], [-4.615, 2.664, 2.2], [-3.077, 5.329, 2.2], [-1.538, 2.664, 2.2], [0.0, 5.329, 2.2], [0.0, 0.0, 2.2], [1.538, 2.664, 2.2], [3.077, 5.329, 2.2], [0.0, 1.776, 2.831], [1.538, 4.441, 2.831], [-4.615, 4.441, 2.831], [4.615, 4.441, 2.831], [-3.077, 1.776, 2.831], [-1.538, 4.441, 2.831], [0.0, 7.105, 2.831], [0.0, 1.776, 4.714], [1.538, 4.438, 4.717], [-4.613, 4.438, 4.718], [4.612, 4.44, 4.718], [-3.074, 1.776, 4.717], [-1.537, 4.443, 4.718], [-0.001, 7.106, 4.717], [-6.155, 3.553, 5.343], [3.074, 3.546, 5.346], [-3.07, 3.553, 5.346], [-1.542, 6.222, 5.346], [-1.536, 0.888, 5.343], [-0.0, 3.55, 5.343], [1.538, 6.216, 5.339], [1.539, 6.216, 7.222], [-0.004, 3.546, 7.229], [-1.53, 0.887, 7.229], [-6.157, 3.559, 7.229], [-1.546, 6.225, 7.234], [-3.065, 3.554, 7.233], [3.073, 3.54, 7.234], [-4.61, 2.675, 7.83], [3.084, 5.318, 7.83], [-0.012, 5.327, 7.83], [-3.077, 5.328, 7.87], [-1.529, 2.655, 7.873], [0.004, 0.012, 7.875], [1.526, 2.66, 7.876], [-4.6, 2.682, 9.707], [3.085, 5.307, 9.706], [-0.024, 5.332, 9.707], [-3.076, 5.329, 9.771], [-1.516, 2.65, 9.782], [1.514, 2.651, 9.786], [0.002, 0.028, 9.784], [1.538, 6.217, 10.23], [3.05, 3.531, 10.363], [-3.044, 3.54, 10.363], [-1.544, 6.252, 10.362], [-1.579, 0.863, 10.431], [-6.108, 3.531, 10.438], [-0.004, 3.601, 10.435], [1.547, 6.223, 12.035], [2.835, 3.426, 12.216], [-2.84, 3.407, 12.216], [-1.536, 6.497, 12.214], [-1.834, 0.728, 12.37], [-0.002, 3.884, 12.375], [-5.852, 3.374, 12.38], [-4.147, 4.485, 13.555], [4.416, 4.035, 13.551], [-1.796, 4.827, 13.554], [-3.577, 1.902, 13.626], [1.879, 4.805, 13.618], [0.139, 6.616, 13.617], [1.202, 2.492, 13.608], [-1.219, 2.45, 13.616], [0.021, 0.39, 13.604], [-1.214, 6.99, 15.719], [2.261, 3.493, 15.722], [-2.588, 2.881, 15.722], [1.55, 6.209, 15.729], [-0.013, 1.766, 15.749], [-3.078, 5.326, 15.735], [4.059, 5.495, 15.84], [-5.255, 3.438, 15.828], [-0.344, 4.406, 15.824], [-3.597, 1.8, 17.828], [-2.068, 6.207, 17.86], [1.049, 2.652, 17.823], [1.825, 4.877, 17.819], [-2.815, 4.019, 17.842], [0.236, 0.428, 17.825], [0.24, 6.64, 17.815], [3.352, 3.093, 17.865], [-1.281, 2.242, 17.835], [-5.132, 3.539, 19.346], [4.1, 5.332, 19.363], [-0.5, 4.425, 19.343], [1.536, 6.207, 20.156], [-3.075, 5.319, 20.202], [0.005, 1.764, 20.154], [2.054, 3.54, 21.0], [-2.567, 2.672, 20.994], [-1.025, 7.089, 20.995], [2.811, 5.781, 22.441], [-1.792, 4.884, 22.485], [1.284, 1.334, 22.475], [0.515, 5.329, 22.479], [-4.103, 4.435, 22.49], [-1.015, 0.895, 22.442], [-4.879, 2.222, 22.498], [4.359, 3.99, 22.49], [-0.254, 3.109, 22.494], [-5.141, 3.551, 24.573], [4.093, 5.363, 24.452], [-0.498, 4.442, 24.549], [2.062, 3.558, 24.64], [-2.558, 2.665, 24.627], [-1.034, 7.104, 24.632], [1.487, 6.245, 24.56], [-3.072, 5.245, 24.558], [0.071, 1.801, 24.561], [-4.079, 4.412, 26.719], [-1.031, 0.906, 26.518], [0.519, 5.328, 26.692], [-4.918, 2.21, 26.709], [4.375, 3.996, 26.481], [-0.247, 3.113, 26.671], [1.29, 1.369, 26.768], [2.816, 5.765, 26.526], [-1.792, 4.883, 26.687], [2.413, 3.593, 28.354], [-2.697, 2.4, 28.323], [-1.242, 7.352, 28.341], [-5.127, 3.56, 29.276], [4.088, 5.344, 30.388], [-0.499, 4.444, 28.652], [1.318, 5.845, 30.536], [-2.533, 5.299, 30.616], [-0.217, 2.208, 30.515]]}}], "notes_on_the_results": {"notes": ["the search could add or remove atoms at the chemical potentials given, as if from a reservoir, and the interface energy includes what that gained; had the two crystals been their only source, with pure elements left over, the same cells would give 1.15 J/m², or less if those elements reacted in turn"]}, "run_times": ["structure search with the learned potential PET-MAD, 3 runs (83 to 222 atoms): 384 to 782 s each on 16 vCPUs (AMD EPYC, Intel Xeon).", "r²SCAN relaxation in our DFT code, 3 runs (83 to 222 atoms): 76 to 635 s each on 16 vCPUs (AMD EPYC, Intel Xeon).", "r²SCAN single point in our DFT code (83 atoms): 370 s on 16 vCPUs (AMD EPYC).", "r²SCAN single point in our DFT code, 2 runs (145 to 222 atoms): 153 to 463 s each on 16 vCPUs (AMD EPYC)."]}